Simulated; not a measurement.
{"formula": "CdCO3", "space_group": "R-3c", "property": "relaxed structure and ground state", "method": {"name": "PBE", "program": "dft", "in_general": "The crystal is relaxed with density functional theory in a plane-wave PAW code, using PBE, a GGA functional, with spin. DFT starts from a learned potential's guess (PET-MAD or PET-OMat) where that lies near the starting structure, and from the starting structure too where the guess goes far. A few collinear magnetic orders are tried wherever a moment survives, and the relaxation keeps the starting symmetry unless such an order lowers it. All this is at 0 K, for perfectly ordered crystals, without zero-point energy, spin–orbit coupling, a Hubbard U or long-range dispersion forces."}, "values": {"volume_Å3_per_atom": 12.0, "density_g_per_cm3": 4.77, "formation_energy_eV_per_atom": -1.35, "band_gap_eV": 2.65, "least_direct_gap_eV": 3.61, "magnetic_order": "none"}, "structure": {"cell": {"a": 4.998, "c": 16.635}, "sites": [["Cd", "6b", 0, 0, 0], ["C", "6a", 0, 0, 0.25], ["O", "18e", 0.2592, 0, 0.25]], "relaxed_in": "PBE", "starting_structure": "a measured one from the Crystallography Open Database", "before_relaxation": {"space_group": "R-3c", "cell": {"a": 4.92, "c": 16.298}, "sites": [["Cd", "6b", 0, 0, 0], ["C", "6a", 0, 0, 0.25], ["O", "18e", 0.2614, 0, 0.25]]}}, "measured": ["Measured at an unlisted temperature: a = 4.920 Å and c = 16.298 Å (American Mineralogist 46, 1283, 1961; COD 9000100). The relaxed volume is 5.3% larger. In the measured cell, the relaxed fractional coordinates put every atom within 0.02 Å of its measured place."], "notes_on_the_results": {"notes": ["Relaxed CdCO₃: space group R-3c, 10 atoms in the primitive cell, 12.00 Å³ per atom, 4.77 g/cm³", "Neighbours: Cd has 6 O at 2.33 Å [CdO₆ octahedron]. C has 3 O at 1.30 Å. O has 1 C at 1.30 Å and 2 Cd at 2.33 Å.", "Formation energy: −1.350 eV per atom, from hcp Cd (space group P6_3/mmc), graphite (space group P6_3/mmc) and O₂ molecules.", "Magnetism: no moments survive from a start with parallel spins.", "Band gap (PBE): 2.65 eV, indirect, from the zone-boundary point k = (0, 0.5, 1) to Γ. The least direct gap is 3.61 eV, at a point near k = (0.04, 0.02, 0). Here k is in the reciprocal axes of the conventional cell."]}, "run_times": {"this_calculation": ["PBE single point, 2 runs (10 atoms): 3 s (320 k-points) and 6 s (108 k-points, spin-polarised) on 4 vCPUs (AMD EPYC).", "PBE relaxation (10 atoms, 108 k-points, 5 steps): 10 s on 4 vCPUs (AMD EPYC).", "PBE single point with band energies, 4 runs (10 atoms, 108 k-points): from 1 s (bands at 9 k-points) to 5 s (bands at 68 k-points) on 4 vCPUs (AMD EPYC), summing to 12 s.", "Together these used 2.1 vCPU-minutes."]}}